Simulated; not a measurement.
{"formula": "Nb2InB", "space_group": "P6_3/mmc", "property": "plasma frequency and Fermi velocity", "method": {"name": "r²SCAN", "program": "The DFT code and BoltzTraP2 26.3.1", "known_error": "In our tests on 28 metals, its plasma frequencies missed the measured ones by 13% in the median and were mostly too high, most of all in the magnets Fe and FeSn, at 1.7 and 2.6 times the measured."}, "notes": ["BoltzTraP2 interpolated the bands from 15974 irreducible k-points. The sums over the Fermi surface are at 300 K, without spin–orbit coupling. The plasma frequency is Drude's, unscreened. All electrons are taken to have one mean free path λ, which isn't calculated. Correlations that make electrons heavier are left out."], "values": {"plasma_frequency_eV": 3.01, "rms_fermi_velocity_1e5_m_per_s": 4.84, "resistivity_times_mean_free_path_1e-16_ohm_m2": 28.4, "lowest_plasma_frequency_eV": 3.0, "highest_plasma_frequency_eV": 3.03, "resistivity_times_mean_free_path_along_best_axis_1e-16_ohm_m2": 28.1, "resistivity_times_mean_free_path_along_worst_axis_1e-16_ohm_m2": 29.0}, "structure": {"cell": {"a": 3.233, "c": 14.598}, "sites": [["Nb", "4f", "1/3", "2/3", 0.585], ["In", "2c", "1/3", "2/3", 0.25], ["B", "2a", 0, 0, 0]], "relaxed_in": "r²SCAN", "starting_structure": "a calculated one from the Open Quantum Materials Database"}, "ground_state": {"method": "r²SCAN", "program": "dft", "energy_above_hull_meV_per_atom": 19, "magnetic_order": "none"}, "notes_on_the_results": {"notes": ["The plasma frequency is 3.00 eV in the ab plane and 3.03 along c, with a root mean square of 3.01. On their own k-mesh, these sums have 0.24 states per eV and atom at the Fermi level.", "The resistivity times λ is 28.1 × 10⁻¹⁶ Ω m² in the ab plane and 29.0 along c, with a harmonic mean of 28.4."]}, "run_times": {"this_property": ["r²SCAN single point with band energies, 2 runs (8 atoms, 432 k-points): 18 s (bands at 72 k-points) and 24 s (bands at 132 k-points) on 4 vCPUs (AMD EPYC).", "r²SCAN single point with band energies, 19 runs (8 atoms, 432 k-points): from 9 s (bands at 320 k-points) to 51 s (bands at 2,282 k-points) on 16 vCPUs (AMD EPYC), summing to 7.5 min.", "BoltzTraP2, band interpolation and Boltzmann transport, 5 runs (8 atoms, 6 bands): from 4 s (132 irreducible k-points) to 35 s (2,030 irreducible k-points) on 4 vCPUs (AMD EPYC), summing to 58 s.", "BoltzTraP2, band interpolation and Boltzmann transport, 2 runs (8 atoms, 6 bands): 3.9 min (5,740 irreducible k-points) and 26 min (15,974 irreducible k-points) on 32 vCPUs.", "Together these used 18 vCPU-hours."]}}